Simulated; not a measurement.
{"formula": "CaPtAuAl5", "space_group": "Imm2", "property": "Mössbauer parameters", "of": {"nucleus": "197Au"}, "method": {"name": "r²SCAN", "program": "dft", "known_error": "Those of linear gold(I) were 11 to 38% too small, and those of square-planar gold(III) up to 1.9 mm/s off, most of all where the measured one is near zero."}, "notes": ["Spin–orbit coupling is left out, which can move the gradients at and beside Pt and Au. In our tests it moved some heavy elements' by next to nothing, and Bi's in Bi₂Se₃ by over half.", "The line was fitted to shifts from −1.47 to +2.45 mm/s, so one outside that range may be further off."], "structure": {"cell": {"a": 4.045, "b": 7.48, "c": 9.806}, "sites": [["Ca", "2a", 0, 0, 0], ["Pt", "2b", 0, 0.5, 0.2475], ["Au", "2b", 0, 0.5, 0.7486], ["Al", "2b", 0, 0.5, 1.0016], ["Al", "4d", 0, 0.1934, 0.3533], ["Al", "4d", 0, 0.1828, 0.655]], "relaxed_in": "r²SCAN", "starting_structure": "a guess, made by putting other elements into a known structure and scaling its cell"}, "values": {"sites": {"Au": {"isomer_shift_mm_per_s": null, "quadrupole_splitting_mm_per_s": 0.55, "Vzz_1e21_V_per_m2": 4.82, "asymmetry": 0.7, "Vzz_axis": "along a"}}}, "ground_state": {"method": "r²SCAN", "program": "dft", "energy_above_hull_meV_per_atom": 47, "magnetic_order": "none"}, "notes_on_the_results": {"notes": ["The parameters are for atoms at rest. Velocities are for the γ ray of 77.3 keV. The splitting has the sign of eQVzz, for the ground level's tabulated quadrupole moment Q of +547 mb (Stone, IAEA, INDC(NDS)-0833, 2021).", "At Au the isomer shift comes out as +5.68 mm/s.", "By Löwdin's projections in the DFT code, Au's d orbitals hold 9.52 electrons, and dxy + dx²−y² − (dxz + dyz)/2 − dz² is −0.02, with z along the axis of Vzz. These counts move charge from anions to cations, so they compare only between sites with like neighbours, and to about 0.03 electron. A positive imbalance makes Vzz more positive, but uneven p orbitals, which aren't counted, often outweigh it.", "The isomer shift is against a source in Pt, from the density at the nucleus by a straight line that is fitted to the measured shifts of 12 sites. It misses those by nearly a fifth of their range, so the shift isn't given as a value."]}, "run_times": {"this_property": ["r²SCAN single point with electric field gradients (8 atoms, 2,880 k-points): 2.4 min on 4 vCPUs (Intel Xeon).", "r²SCAN single point with electric field gradients on a coarser k-mesh as a check (8 atoms, 1,536 k-points): 42 s on 4 vCPUs (Intel Xeon).", "r²SCAN single point (8 atoms, 576 k-points): 25 s on 4 vCPUs (AMD EPYC).", "Together these used 14 vCPU-minutes."]}}